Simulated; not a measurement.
{"formula": "C19H16N2O2S", "space_group": "P-1", "property": "orbital make-up of the electronic states", "method": {"name": "r²SCAN+rVV10, with Löwdin's projections of the states", "program": "our DFT code", "known_error": "In our tests on 61 crystals, our DFT code and VASP agreed within 0.05 eV on a centre and 1 point on a share nine times in ten, but another choice of orbitals often changes a share by 10 to 60% of itself, and typically moves a centre by 0.1 eV, or by 0.3 for an early metal's d and 0.7 for a metal's p."}, "notes": ["Our DFT code projects the states on free atoms' orbitals, made orthogonal by Löwdin's method, and our own script averages over energy, so counts and shares are approximate.", "A shell's centre is the mean energy of the middle 80% of its filled states, over all its element's atoms, and its marks are the means around their 10% and 90% points. Its count includes its share of the bonds, so a formally empty shell has one too.", "Energies are from the valence-band top, and states are counted down to −12 eV. A shell may have gaps between its marks, so its centre is a mean and needn't be a level. Weight in a distant band can pull a mark far out, and the centre too.", "The shares of the highest filled and the lowest empty state are means over any states that are degenerate with them. Those within 0.3 eV can differ, since a flatter band nearby can outweigh that state.", "The rest of the states lies in shells that aren't named, such as most elements' outer s, or in no orbital, as between the atoms.", "The remaining notes are on the crystal's structure and ground state.", "In a crystal of molecules, the gap in r²SCAN+rVV10 was typically 35 to 45% narrower than by G₀W₀ in our tests."], "caution": "Some of these results are doubtful; see the notes after them.", "structure": {"cell": {"a": 7.32, "b": 10.321, "c": 12.069, "alpha": 110.39, "beta": 96.89, "gamma": 112.24}, "sites": [["C", "2i", 0.0149, 0.3681, 0.3073], ["C", "2i", 0.0231, 0.9264, 0.7451], ["C", "2i", 0.0523, 0.1452, 0.1807], ["C", "2i", 0.062, 0.705, 0.6202], ["C", "2i", 0.0713, 0.293, 0.2063], ["C", "2i", 0.0829, 0.8545, 0.6453], ["C", "2i", 0.1602, 0.923, 0.5634], ["C", "2i", 0.1978, 0.297, 0.0345], ["C", "2i", 0.199, 0.7347, 0.2009], ["C", "2i", 0.2314, 0.6872, 0.0856], ["C", "2i", 0.2555, 0.944, 0.4025], ["C", "2i", 0.2854, 0.8927, 0.2809], ["C", "2i", 0.3161, 0.2245, 0.6914], ["C", "2i", 0.3176, 0.0928, 0.4884], ["C", "2i", 0.358, 0.4779, 0.6911], ["C", "2i", 0.3489, 0.7953, 0.0469], ["C", "2i", 0.4044, 0.0003, 0.241], ["C", "2i", 0.4401, 0.3585, 0.6633], ["C", "2i", 0.4366, 0.9522, 0.1258], ["H", "2i", 0.0319, 0.4836, 0.3269], ["H", "2i", 0.0348, 0.04, 0.7656], ["H", "2i", 0.0607, 0.1974, 0.9639], ["H", "2i", 0.0987, 0.0858, 0.1048], ["H", "2i", 0.1101, 0.6484, 0.5438], ["H", "2i", 0.1059, 0.6501, 0.2302], ["H", "2i", 0.1638, 0.5648, 0.025], ["H", "2i", 0.2055, 0.429, 0.6276], ["H", "2i", 0.2641, 0.3814, -0.0015], ["H", "2i", 0.3114, 0.2598, 0.0598], ["H", "2i", 0.3466, 0.5113, 0.7855], ["H", "2i", 0.3716, 0.7569, 0.9561], ["H", "2i", 0.4027, 0.5889, 0.2767], ["H", "2i", 0.4623, 0.5806, 0.6833], ["H", "2i", 0.4769, 0.1232, 0.3012], ["H", "2i", 0.4656, 0.9617, 0.9006], ["O", "2i", 0.1438, 0.3723, 0.1396], ["O", "2i", 0.2794, 0.2437, 0.7889], ["N", "2i", 0.158, 0.8424, 0.4513], ["N", "2i", 0.257, 0.0821, 0.591], ["S", "2i", 0.4463, 0.28, 0.5038]], "relaxed_in": "r²SCAN+rVV10", "starting_structure": "a measured one from the Crystallography Open Database"}, "values": {"filled_shells": {"C 2p": {"electrons_per_atom": 2.7, "centre_eV": -5.78, "lower_mark_eV": -10.1, "upper_mark_eV": -2.0}, "H 1s": {"electrons_per_atom": 0.7, "centre_eV": -6.4, "lower_mark_eV": -10.5, "upper_mark_eV": -3.9}, "O 2p": {"electrons_per_atom": 4.3, "centre_eV": -5.17, "lower_mark_eV": -8.6, "upper_mark_eV": -2.0}, "N 2p": {"electrons_per_atom": 3.3, "centre_eV": -5.38, "lower_mark_eV": -10.6, "upper_mark_eV": -2.0}, "S 3p": {"electrons_per_atom": 3.9, "centre_eV": -4.03, "lower_mark_eV": -7.8, "upper_mark_eV": -0.8}}, "shares_within_0.3_eV_of_the_valence_band_top_percent": {"C 2p": 69, "S 3p": 21, "O 2p": 4, "N 2p": 4, "H 1s": 1, "the rest": 1}, "shares_within_0.3_eV_of_the_conduction_band_bottom_percent": {"C 2p": 65, "O 2p": 15, "N 2p": 10, "S 3p": 3, "H 1s": 3, "the rest": 4}, "shares_of_the_highest_filled_state_percent": {"C 2p": 68, "S 3p": 23, "O 2p": 4, "N 2p": 3, "H 1s": 1, "the rest": 1}, "shares_of_the_lowest_empty_state_percent": {"C 2p": 63, "O 2p": 17, "N 2p": 10, "H 1s": 3, "S 3p": 3, "the rest": 4}}, "ground_state": {"method": "r²SCAN+rVV10", "program": "our DFT code", "energy_above_hull_meV_per_atom": 213, "magnetic_order": "none"}, "notes_on_the_results": {"notes": ["What a shell has below the lowest energy that is counted, as in the 2s bands of N, O and F, is left out, so its count can be short. That limit may run through a band here, so the marks and centres of C 2p, H 1s and N 2p may depend on it.", "The remaining notes are on the crystal's structure and ground state.", "Its volume ends 8% smaller than in the measured structure from which it began. The calculation leaves out thermal and zero-point expansion."]}, "run_times": {"this_property": ["Our DFT code, r²SCAN+rVV10 single point with density of states (80 atoms, 36 k-points, 280-point k-mesh for the density of states): 4.7 min on 16 vCPUs (AMD EPYC)."]}}